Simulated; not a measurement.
{"fragment": "IrCl(CO)3", "formula": "IrC3O3Cl", "covered_by": "NH*, 6 in the cell, or 5.8 a nm²", "face": "Ir(111)", "about": "Part of a network of reactions for the thermal atomic layer deposition of Ir on itself. The slab was cut from the crystal at rev-vdW-DF2's lattice (a = 3.859 Å), and is 11.1 Å thick, with its lowest 67% of atoms held. In rev-vdW-DF2's tests of this slab with Cl, CO and an adatom, a finer k-mesh than the energies' moved an energy of adsorption by up to 0.02 eV (1.0%), a wider cell (where the site was the same) by 0.05 eV (2.3%), and more held layers by 0.06 eV (2.9%), where the percentages are of those energies' mean size.", "method": "Plane-wave PAW DFT in our DFT code. rev-vdW-DF2 made the structures and vibrations, from starts that learned potentials proposed, and r²SCAN+rVV10, optB88-vdW and RPBE are single points on those structures. optB88-vdW is close kin to rev-vdW-DF2, so their agreement shows little. RPBE has no dispersion, so it binds large fragments too weakly, to the slab and to each other. A star marks what is adsorbed. Energies are electronic, with no zero-point energy unless they say so. PET-MAD ran with D3 dispersion. The slab is Ir96, with its lowest 64 atoms held, in a cell of 1.03 nm² by 30 Å, with a dipole correction. Its k-mesh is 2×2 shifted for structures and 3×3 shifted for energies, which are extrapolated from a Gaussian smearing of 0.2 eV. Each energy had a search for lower electronic states. rev-vdW-DF2's also tested for a magnet, and the other methods have spin only where it found one. In a bond or a structure the slab's atoms are marked (s) and the layer's (l), and z is from the slab's highest atom under the layer alone. Atoms count as bonded within 1.22 times the sum of their covalent radii plus 0.1 Å, and hollows of different stacking aren't told apart. Wavenumbers are with the slab held still, so by the reduced mass the stretch of a bond to one of its atoms is too low, by up to about half where that atom is much the lighter. The layer is held still too, so the stretch of a heavy atom's bond to one of its light atoms can be several times too low. The layer's copies are spectators, and whatever the equation names is added to them. Every structure has that same count, which stay whole on the slab but are arranged anew, and its energy is taken against the layer alone, as its own search arranged it, which needn't be the lowest way. What is added can squeeze the spectators into the rest of a small cell, which can cost more than on a wide face at this coverage. Only a metal atom that is added, bare or in a complex, may bond to spectators, and not if one of its ligands is their like. Any other bond to one counts as another species, and so as another step. Whether such a layer would form, or last at a process's temperature, isn't tested here.", "the_layer_alone_in_rev-vdW-DF2": {"copies_by_their_bonds": {"N to 3 Ir": 6}}, "known_errors": ["Against 9 binding energies of H, O and small molecules on Ru, Rh and Ir, derived from measurements, the mean absolute error was 0.33 eV (29% of the mean size) in rev-vdW-DF2, 0.49 (43%) in r²SCAN+rVV10, 0.33 (29%) in optB88-vdW and 0.29 (25%) in RPBE. In rev-vdW-DF2, all of them were too strong. RPBE's error is mostly that of NH₃ and two alkanes, which it binds too weakly or not at all. In rev-vdW-DF2, 7 differences between them of over 0.2 eV (0.61 on average) were 25% off, and 100% had the right sign. So rev-vdW-DF2 missed our pass mark (0.2 eV and 25%, with differences under 50% off and 85% right in sign). Trends between faces are barely tested. No measured case had a halogen, a precursor or a large ligand, or was on Mo or a compound.", "In all 26 whole reactions that were checked against tabulated enthalpies (of metal halides, carbonyls and RuO₄), all four methods put the way from the gaseous precursor to the film too far uphill, by a mean 1.6 to 1.9 eV a molecule (47% to 57% of the mean size). Their spread doesn't show this error, and how it's shared among the steps is unknown.", "That check is of clean faces. Among spectators only two values were checked, water's binding among O on Ru and CO's barrier to burning among O on Rh (with 0.44 of a layer, against the measured 0.5), and the mean absolute error was 0.18 eV (20% of the mean size) in rev-vdW-DF2, 0.33 (37%) in r²SCAN+rVV10, 0.18 (21%) in optB88-vdW and 0.27 (30%) in RPBE. These are too few for a pass.", "A lower arrangement may exist. A fragment that is no step's reactant has seldom had such a start.", "Of 161 random states and tops on covered faces, a search twice as long from another seed found one lower by over 0.1 eV for 29 (18%), by 1.12 eV at most, and only a higher one for 25. It found one for 1 of the 2 that had none.", "In 14 random cases with no spin in the narrower cells, VASP's r²SCAN+rVV10 gave the saddles' heights over their two ends within 0.008 eV of this program's on average (1.0% of their mean size), and 0.04 eV at worst."], "search": "The learned potential PET-MAD relaxed 56 starts, and then 32 changes to the lowest. The starts brought the free molecule down onto the layer or into a hole in it, or took its poses from the clean face, so a lower form may lie behind a barrier. Some were set aside, as it broke up (4 starts). Another learned potential relaxed the lowest again. DFT relaxed 6 of the proposed structures.", "reaction": "IrCl(CO)3(g) → IrCl(CO)3*", "its_energy_eV": {"covered": {"rev-vdW-DF2": -2.83, "r²SCAN+rVV10": -3.38, "optB88-vdW": -2.78, "RPBE": -0.94, "range": "2.44 eV, 98% of their mean size (0.60 eV without RPBE)", "signs": "agree"}, "clean": {"rev-vdW-DF2": -3.33, "r²SCAN+rVV10": -3.95, "optB88-vdW": -3.24, "RPBE": -1.56}}, "rise_from_the_clean_face_eV": {"rev-vdW-DF2": 0.5, "r²SCAN+rVV10": 0.57, "optB88-vdW": 0.46, "RPBE": 0.62, "range": "0.16 eV, 30% of their mean size (0.11 eV without RPBE)", "signs": "agree"}, "entrance": "PET-MAD pressed the molecule through the layer onto the slab and lifted it off in several ways, and DFT relaxed only the highest point of the lowest one or two, with the height of its centre held and springs that keep its bonds from stretching far, which can raise it. A point whose layer then moved by over 0.8 Å is passed over, so the easiest way in may be lower. It lay 4.1 Å from the slab, and at -0.45 eV against the free molecule in rev-vdW-DF2. So no clear barrier over the gas was seen, but the potential may hide one further in.", "in_rev-vdW-DF2": {"bonded": "Ir to 3 Ir; C to 1 Ir; Cl to 1 Ir", "bonded_on_the_clean_face": "Ir to 3 Ir; C to 1 Ir (×2); Cl to 1 Ir", "bonds_to_the_slab_Å": {"Ir1–Ir(s)": [2.65, 2.72, 2.95], "C2–Ir(s)": [2.0], "Cl8–Ir(s)": [2.42]}, "own_bonds_Å": {"Ir1–C2": 2.05, "C2–O3": 1.19, "Ir1–C4": 1.88, "C4–O5": 1.16, "Ir1–C6": 1.89, "C6–O7": 1.16}, "bader_charge_e": -0.58, "bader_charges_e": {"Ir1": 0.54, "C2": 0.81, "O3": -1.12, "C4": 0.96, "O5": -1.12, "C6": 0.94, "O7": -1.11, "Cl8": -0.47}, "work_function_eV": {"the_layer_alone": 3.56, "with_it": 4.63}, "wavenumbers_cm-1": "37 48 52 63 65 80 88 106 118 139 225 260 391 402 413 450 463 473 494 508 591 1743 1947 1995", "to_the_nearest_spectators_Å": ["O5–H(l) 2.63", "Ir1–N(l) 3.37", "Cl8–N(l) 3.41"], "structure_Å": "Ir1 0.00 0.00 2.13; C2 -1.76 1.04 1.91; O3 -2.42 1.54 2.76; C4 0.92 1.32 3.09; O5 1.54 2.12 3.66; C6 -0.68 -1.08 3.53; O7 -1.05 -1.77 4.38; Cl8 2.36 -1.60 2.28; Ir(s) -0.36 -1.56 -0.07; Ir(s) -1.77 0.83 -0.08; Ir(s) 0.98 0.77 -0.20; Ir(s) 2.39 -1.56 -0.14; H(l) 3.68 2.45 2.16; N(l) -0.42 -3.19 1.13; N(l) 2.31 -4.81 1.13"}, "doubts": ["Some of these results are doubtful; see the notes after them."], "notes_on_the_results": {"doubts": ["On PET-MAD 22 of 64 starts of IrCl(CO)3* on the clean face broke up, so it may split as it lands. Its state is only the lowest that stayed whole."]}, "run_times": ["a search for a fragment's layers with the learned potential PET-MAD (136 atoms): 1,955 s on 16 vCPUs (AMD EPYC).", "anneals by molecular dynamics, and relaxations with a learned potential, and not DFT (108 atoms): 122 s on one shared H100.", "relaxations with a learned potential, and not DFT, 2 runs (108 to 116 atoms): 1 to 2 s each on one shared H100.", "rev-vdW-DF2 relaxation of a slab in our DFT code, 11 runs (108 to 116 atoms): 86 to 1,144 s each on 16 vCPUs (AMD EPYC, Intel Xeon).", "rev-vdW-DF2 single point on a slab in our DFT code, with a search for lower electronic states, 7 runs (108 to 116 atoms): 41 to 1,802 s each on 16 vCPUs (AMD EPYC, Intel Xeon).", "a search for a fragment's poses with the learned potential PET-MAD (104 atoms): 757 s on 16 vCPUs (AMD EPYC).", "a search for a fragment's poses among spectators with the learned potential PET-MAD (116 atoms): 2,146 s on 16 vCPUs (Intel Xeon).", "r²SCAN+rVV10 single point on a slab in our DFT code, with a search for lower electronic states, 4 runs (108 to 116 atoms): 210 to 519 s each on 16 vCPUs (AMD EPYC).", "optB88-vdW single point on a slab in our DFT code, with a search for lower electronic states, 4 runs (108 to 116 atoms): 69 to 286 s each on 16 vCPUs (AMD EPYC, Intel Xeon).", "RPBE single point on a slab in our DFT code, with a search for lower electronic states, 4 runs (108 to 116 atoms): 62 to 162 s each on 16 vCPUs (AMD EPYC, Intel Xeon).", "rev-vdW-DF2 force constants of an adsorbate by finite differences in our DFT code, 2 runs (116 atoms): 701 to 855 s each on 16 vCPUs (AMD EPYC, Intel Xeon).", "rev-vdW-DF2 relaxation with a molecule's height held in our DFT code, with the learned potential PET-MAD choosing the steps, 2 runs (116 atoms): 1,224 to 1,378 s each on 16 vCPUs (Intel Xeon)."]}